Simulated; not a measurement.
{"formula": "Li3OBr", "space_group": "Pm-3m", "property": "electric field gradients and quadrupole couplings", "method": {"name": "r²SCAN", "program": "dft", "known_error": "In our tests on 74 crystals, 83 quadrupole couplings of various elements lay typically 10% from the measured ones, and within 25% four times in five, though small ones can be far off."}, "notes": ["The gradients are for atoms at rest. Vzz is the tensor's principal value of largest size. A coupling is the size of eQVzz/h, for the isotope's tabulated quadrupole moment Q (Stone, IAEA, INDC(NDS)-0833, 2021).", "The remaining notes are on the crystal's structure and ground state.", "The gap in r²SCAN is typically 20 to 30% too narrow, by our tests."], "values": {"sites": {"Li": {"Vzz_1e21_V_per_m2": -0.61, "asymmetry": 0.0, "Vzz_axis": "along ⟨100⟩ (towards a neighbouring O)", "isotope": "7Li", "quadrupole_coupling_size_MHz": 0.591, "highest_NQR_line_MHz": 0.296}, "O": {"Vzz_1e21_V_per_m2": 0.0}, "Br": {"Vzz_1e21_V_per_m2": 0.0}}}, "structure": {"cell": {"a": 3.953}, "sites": [["Li", "3c", 0, 0.5, 0.5], ["O", "1b", 0.5, 0.5, 0.5], ["Br", "1a", 0, 0, 0]], "relaxed_in": "r²SCAN", "starting_structure": "a calculated one from the Materials Project"}, "ground_state": {"method": "r²SCAN", "program": "dft", "energy_above_hull_meV_per_atom": 40, "magnetic_order": "none"}, "notes_on_the_results": {"notes": ["Among the atoms of Li, Vzz lies along 3 different directions."]}, "run_times": {"this_property": ["r²SCAN single point with electric field gradients (5 atoms, 686 k-points): 3 s on 4 vCPUs (AMD EPYC)."]}}